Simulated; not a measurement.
{"formula": "Mg(HSeO3)2", "space_group": "P2_1/c", "property": "effective masses", "method": {"name": "r²SCAN without spin–orbit coupling or phonons, as the bare bands' conductivity masses, averaged over each edge's carriers at 300 K", "program": "The DFT code and BoltzTraP2 26.3.1", "known_error": "We have no test on bands as narrow as its holes', whose masses depend strongly on the functional, and whose real carriers often hop as small polarons, while in our tests the electrons' masses of 12 semiconductors were 8% off HSE06's."}, "notes": ["A carrier's mass is the harmonic mean over directions.", "The distance to the next band is the least at one k-point, among the states within 0.1 eV of the edge.", "Coordinates of k are in the reciprocal axes of the conventional cell.", "The remaining notes are on the crystal's structure and ground state.", "The gap in r²SCAN is typically 20 to 30% too narrow, by our tests."], "structure": {"cell": {"a": 5.575, "b": 5.259, "c": 10.552, "beta": 120.9}, "sites": [["Mg", "2a", 0, 0, 0], ["H", "4e", 0.2968, 0.0394, 0.5273], ["Se", "4e", 0.3226, 0.6824, 0.3348], ["O", "4e", 0.1745, 0.5753, 0.7202], ["O", "4e", 0.2572, 0.7527, 0.9714], ["O", "4e", 0.3141, 0.2165, 0.5677]], "relaxed_in": "r²SCAN", "starting_structure": "a calculated one from the Materials Project"}, "values": {"electron_mass_mₑ": 2.0, "electron_masses_by_direction_mₑ": {"at 7° from the normal to the bc plane": 1.3, "along b": 2.2, "at 7° from c": 3.4}, "electron_density_of_states_mass_mₑ": 2.0, "effective_density_of_conduction_states_at_300_K_per_cm3": 7.2e+19, "conduction_bottom_at": "zone-boundary point k = (0.5, 0, 0)", "distance_to_the_next_conduction_band_eV": 0.14, "hole_mass_mₑ": 8.2, "hole_masses_by_direction_mₑ": {"along b": 4.6, "at 12° from the normal to the bc plane": 9.1, "at 12° from c": 26}, "hole_density_of_states_mass_mₑ": 13, "effective_density_of_valence_states_at_300_K_per_cm3": 1.1e+21, "valence_top_at": "zone-boundary point k = (0.5, 0.5, 0)", "distance_to_the_next_valence_band_eV": 0.0}, "ground_state": {"method": "r²SCAN", "program": "dft", "energy_above_hull_meV_per_atom": 0, "magnetic_order": "none"}, "notes_on_the_results": {"notes": ["Two bands meet at the valence top."]}, "run_times": {"this_property": ["r²SCAN single point with band energies, 5 runs (22 atoms, 36 k-points): from 7 s (bands at 65 k-points) to 24 s (bands at 290 k-points) on 16 vCPUs (AMD EPYC), summing to 83 s.", "r²SCAN single point with band energies, 2 runs (22 atoms, 36 k-points): 8 s (bands at 1 k-point) and 14 s (bands at 21 k-points) on 4 vCPUs (AMD EPYC).", "BoltzTraP2, band interpolation and Boltzmann transport (22 atoms, 7 bands, 597 irreducible k-points): 32 s on 4 vCPUs (AMD EPYC).", "Together these used 26 vCPU-minutes."]}}